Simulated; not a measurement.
{"formula": "ZrSnS3", "space_group": "Pnma", "property": "the electronic and static permittivities, Born charges and optical vibrations at Γ", "method": {"name": "the dielectric response, starting from the crystal as relaxed in r²SCAN+D4", "program": "our DFT code", "run_in": "r²SCAN+D4", "as_run": ["Our DFT code calculated the response to a field by perturbation theory in r²SCAN, and the vibrations at Γ from displacements in r²SCAN+D4, for the relaxed crystal."], "by_quantity": ["birefringence: r²SCAN, of the electrons alone, at long wavelengths; in size", "electronic permittivity: r²SCAN", "refractive index: r²SCAN, of the electrons alone, at long wavelengths"], "in_general": "Perturbation theory gives the electronic permittivity and, except in most magnets, the Born charges. Where it can't take the ground state's functional, another stands in. Harmonic vibrations give the ions' part. Against measurements, r²SCAN's electronic permittivity was typically 5% off (HSE06's 2%), at worst 31% high or 66% low, and the top frequency 3%. Across 120 crystals, r²SCAN's static permittivity was typically 4% off below 20, and 21% above. Our DFT code gives the electrons' response and force constants. A repeat uses VASP. Our own scripts take slopes where runs give only forces or Berry phases, impose symmetry and sum rules, find the modes, and apply Gonze and Lee's formulas.", "caveats": ["In our tests r²SCAN's ε∞ was 7% above measurement in GaAs, but 29% in Cu₂O, whose band edge has d states."]}, "notes": ["Our DFT code calculated the response to a field by perturbation theory in r²SCAN, and the vibrations at Γ from displacements in r²SCAN+D4, for the relaxed crystal."], "caution": "Some of these results are doubtful; see the notes after them.", "structure": {"cell": {"a": 9.36, "b": 3.733, "c": 13.905}, "sites": [["Zr", "4c", 0.161, 0.25, 0.0485], ["Sn", "4c", 0.0478, 0.25, 0.6707], ["S", "4c", 0.0115, 0.25, 0.8928], ["S", "4c", 0.172, 0.25, 0.4936], ["S", "4c", 0.2706, 0.25, 0.2159]], "relaxed_in": "r²SCAN+D4", "starting_structure": "a measured one from the Crystallography Open Database"}, "values": {"electronic_permittivity": "8.26 (in r²SCAN)", "static_permittivity": 22.4, "refractive_index": "2.874 (in r²SCAN)", "birefringence": "0.26 (in r²SCAN)", "lowest_optical_vibration_at_Γ_in_cm⁻¹": 32, "highest_vibration_at_Γ_without_the_longitudinal_shift_in_cm⁻¹": 336, "highest_vibration_at_Γ_with_the_longitudinal_shift_in_cm⁻¹": 337}, "notes_on_the_results": {"notes": ["Electronic permittivity ε∞, with the ions held: 8.00 along a, 9.14 along b and 7.64 along c, with a mean of 8.26. Well below the gap and above the vibrations, the mean gives a refractive index of 2.874, and the birefringence is 0.260. In r²SCAN, whose gaps are usually too narrow, the least direct gap is only 1.19 eV, so the index and the figures that follow from it may be too large. In our tests r²SCAN's ε∞ was 7% above measurement in GaAs, but 29% in Cu₂O, whose band edge has d states.", "Born charges in e, as means over directions: Zr +4.90 (principal values +2.42, +5.47 and +6.82), Sn +2.81 (principal values +2.17, +2.93 and +3.34), S1 −2.88 (principal values −3.27, −3.11 and −2.24), S2 −2.62 (principal values −3.84, −2.38 and −1.65), S3 −2.22 (principal values −2.65, −2.63 and −1.37).", "Static permittivity, with the ions free and the cell held: 15.9 along a, 31.4 along b and 20.0 along c, with a mean of 22.4. Of the 14.2 that the ions add to the mean, 6.74 comes from the vibration at 170 cm⁻¹ (kinetic energy 68% S and 28% Zr), 2.42 from that at 54 cm⁻¹ (48% Sn, 28% Zr and 24% S) and 1.47 from that at 246 cm⁻¹ (73% S and 17% Zr). The lowest vibration that adds 0.1 or more is at 34 cm⁻¹ (42% Sn, 31% Zr and 28% S), and adds 0.17. The polar vibrations' mean frequency, weighted by what each adds and taken over inverse squares, is 95 cm⁻¹.", "Optical vibrations at Γ, without the longitudinal shift, run from 32 to 336 cm⁻¹, and number 57. The lowest one's kinetic energy is 41% Sn, 31% Zr and 28% S, and the highest one's 75% S and 25% Zr. With the field that a long polar wave brings, the highest frequency in any direction is 337 cm⁻¹, and that vibration's kinetic energy is 64% S and 33% Zr."], "on_the_method": {"caveats": ["In r²SCAN, whose gaps are usually too narrow, the least direct gap is only 1.19 eV, so the index and the figures that follow from it may be too large."]}}, "run_times": {"this_calculation": ["Our DFT code, r²SCAN+D4 finite-difference Γ-point phonons with their ground state (20 atoms, 60 k-points): 3.3 min on 16 vCPUs (Intel Xeon).", "Our DFT code, r²SCAN DFPT permittivity and Born charges with their ground state (20 atoms, 60 k-points, further k-points of its own for the field's response): 48 s on 16 vCPUs (AMD EPYC).", "Together these used 65 vCPU-minutes."]}}